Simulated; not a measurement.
{"formula": "Zr3CoC", "space_group": "Cmcm", "property": "plasma frequency and Fermi velocity", "method": {"name": "r²SCAN", "program": "The DFT code and BoltzTraP2 26.3.1", "known_error": "In our tests on 28 metals, its plasma frequencies missed the measured ones by 13% in the median and were mostly too high, most of all in the magnets Fe and FeSn, at 1.7 and 2.6 times the measured."}, "notes": ["BoltzTraP2 interpolated the bands from 780 irreducible k-points. The sums over the Fermi surface are at 300 K, without spin–orbit coupling. The plasma frequency is Drude's, unscreened. All electrons are taken to have one mean free path λ, which isn't calculated. Correlations that make electrons heavier are left out.", "These are the figures of the magnetic order that is given, and can change much with that order.", "The remaining notes are on the crystal's structure and ground state.", "r²SCAN puts the magnetic metals Cr, Fe and Co too low in energy beside many of their compounds, so one that has been made can seem unstable, most of all where that element is among its competing phases.", "r²SCAN can give a metal moments that are too large, or that the real one lacks, and can choose the wrong order."], "caution": "The crystal's structure or ground state is in some doubt; see the notes after the results.", "values": {"plasma_frequency_eV": 2.31, "rms_fermi_velocity_1e5_m_per_s": 2.23, "resistivity_times_mean_free_path_1e-16_ohm_m2": 22.4, "lowest_plasma_frequency_eV": 1.76, "highest_plasma_frequency_eV": 3.07, "resistivity_times_mean_free_path_along_best_axis_1e-16_ohm_m2": 13.1, "resistivity_times_mean_free_path_along_worst_axis_1e-16_ohm_m2": 35.8}, "structure": {"cell": {"a": 3.319, "b": 11.338, "c": 8.896}, "sites": [["Zr", "4c", 0, 0.0677, 0.25], ["Zr", "8f", 0, 0.3681, 0.0647], ["Co", "4c", 0, 0.7491, 0.25], ["C", "4a", 0, 0, 0]], "relaxed_in": "r²SCAN", "starting_structure": "a calculated one from the Open Quantum Materials Database"}, "ground_state": {"method": "r²SCAN", "program": "dft", "energy_above_hull_meV_per_atom": 70, "magnetic_order": "antiferromagnetic", "kind_of_order_is_decided_in_this_method": false}, "notes_on_the_results": {"notes": ["The plasma frequency is 3.07 eV along a, 1.86 along b and 1.76 along c, with a root mean square of 2.31. On their own k-mesh, these sums have 0.69 states per eV and atom at the Fermi level.", "The resistivity times λ is 13.1 × 10⁻¹⁶ Ω m² along a, 33.9 along c and 35.8 along b, with a harmonic mean of 22.4.", "The remaining notes are on the crystal's structure and ground state.", "The magnetic order is undecided, since the lowest states are too close to rank with confidence."]}, "run_times": {"this_property": ["r²SCAN single point with band energies, 8 runs (20 atoms, 320 k-points, spin-polarised): from 38 s (bands at 50 k-points) to 1.8 min (bands at 320 k-points) on 16 vCPUs (AMD EPYC), summing to 11 min.", "BoltzTraP2, band interpolation and Boltzmann transport, 4 runs (20 atoms, 24 bands): from 3 s (50 irreducible k-points) to 6 s (780 irreducible k-points) on 4 vCPUs (AMD EPYC), summing to 18 s.", "Together these used 2.9 vCPU-hours."]}}